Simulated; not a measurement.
{"formula": "MgCd2ZnO4", "space_group": "Imma", "property": "lattice thermal conductivity", "of": {"temperature_K": 600}, "method": {"name": "the phonons' Boltzmann equation with three-phonon, four-phonon and isotope scattering, and wave-like tunnelling between branches, on forces from r²SCAN", "program": "The DFT code, phono3py 4.13 and FourPhonon 1.3, with our own scripts for the force constants", "known_error": "In our tests near 300 K, some in PBEsol, crystals that were too anharmonic for this method or had imaginary modes came out at 0.3 to 4 times the measured value."}, "notes": ["Mg and Cd are ordered here on sites with like surroundings, over which a real sample may mix them at random. The conductivity is the ordered model's. Scattering by disorder is left out, so the disordered alloy's may be several times lower, above all where it mixes unlike masses.", "An element's sites are numbered in the order in which the structure lists them.", "Wavevectors q are in the reciprocal axes of the conventional cell.", "The remaining notes are on the crystal's structure and ground state.", "The gap of an oxide of Zn, Cd, In or tetravalent Sn in r²SCAN is often half the real one."], "caution": "Some of these results are doubtful; see the notes after them.", "values": {"conductivity_W_per_m_K": null}, "structure": {"cell": {"a": 6.327, "b": 6.345, "c": 8.975}, "sites": [["Mg", "4c", 0.25, 0.25, 0.25], ["Cd", "4a", 0, 0, 0], ["Cd", "4d", 0.25, 0.25, 0.75], ["Zn", "4b", 0, 0, 0.5], ["O", "8h", 0, 0.0206, 0.2577], ["O", "8i", 0.2314, 0.25, 0.4894]], "relaxed_in": "r²SCAN", "starting_structure": "a calculated one from the Alexandria database"}, "ground_state": {"method": "r²SCAN", "program": "dft", "energy_above_hull_meV_per_atom": 77, "magnetic_order": "none"}, "notes_on_the_results": {"notes": ["The conductivity isn't settled, since at 600 K the calculated widths of its phonons are on average 11.4% of their frequencies, and we trust this perturbation theory only up to 8%. The fitted force constants give no imaginary phonon.", "The solution itself came to 2.60 W/(m K), as a mean over directions. That and the figures below may be far off, and count as no values. In our tests, crystals that were too anharmonic mostly came out at 0.4 to 0.9 times their measured conductivities, but CuI at 4 times. The force constants were fitted to the forces in 86 randomly displaced supercells, with Born charges found by perturbation theory with r²SCAN.", "By direction, the solution came to 2.73 W/(m K) along a, 2.60 along b and 2.47 along c.", "The heat capacity is 3.53 MJ/(m³ K). In displacements as large as classical thermal motion's, the cubic forces are 25% of the harmonic ones. The strongest bonds set that figure, which says little of a loosely held atom. Over all the modes, most of which carry little heat, the phonons' widths are on average 11.4% of their frequencies. Four-phonon collisions make 19% of the scattering of those that carry the heat.", "Half of the heat is carried by phonons below 60 cm⁻¹, and nine tenths below 213, in a spectrum that reaches 538. Half is carried by free paths of over 16 nm, in modes that hold 0.34% of the heat capacity. Half is carried by phonons that are faster than 3.0 km/s, and half by those that live longer than 5.9 ps. These medians follow whichever modes still carry the heat, so more scattering can raise them.", "By frequency, in steps of 50 cm⁻¹ from zero, the shares of the heat are 43, 37, 8, 3, 2, 3 and 2%, with 3% above 350. By branch, counted from the lowest at each wavevector, the first 6 carry 17, 42, 21, 1, 1 and 1%, and the other 42 together 17%.", "These are the 8 modes with the largest shares of the heat on this mesh of 490 wavevectors, each with its number of equivalent wavevectors, its frequency, speed and lifetime, and their joint share: branch 2 at q = (0, 1/7, 0), ×2, 25 cm⁻¹, 3.2 km/s, 47 ps, 4.6%; branch 2 at q = (1/7, 1/7, 0), ×4, 34 cm⁻¹, 3.0 km/s, 30 ps, 4.4%; branch 2 at q = (0, 0, 1/5), ×2, 24 cm⁻¹, 3.2 km/s, 47 ps, 4.3%; branch 2 at q = (1/7, 1/7, 1/5), ×8, 42 cm⁻¹, 3.1 km/s, 15 ps, 4.1%; branch 1 at q = (1/7, 1/7, 0), ×4, 33 cm⁻¹, 3.0 km/s, 28 ps, 4.0%; branch 1 at q = (0, 0, 1/5), ×2, 23 cm⁻¹, 3.0 km/s, 43 ps, 3.7%; branch 3 at q = (0, 1/7, 1/5), ×4, 63 cm⁻¹, 5.7 km/s, 6.2 ps, 3.2%; branch 2 at q = (1/7, 0, 0), ×2, 24 cm⁻¹, 3.1 km/s, 35 ps, 3.2%. The modes nearest Γ also stand for the longer waves that the mesh misses, so their shares, and those of the lowest frequencies, depend on the mesh. The four-phonon rates are sampled at random, so the lifetime and share of a mode that is scattered mostly that way can be far off.", "It would be 18% higher without four-phonon scattering, the same with one isotope of each element, and the same by relaxation times. Tunnelling between modes gives 29% of it, or 0.74 W/(m K), which is left out of the shares of the heat above. Our own correction for the longest sound waves, which phono3py's mesh samples poorly, gives 12% of the conductivity. In grains of 100 nm, whose walls scatter every phonon, it is 2.12 W/(m K), or 82% as much. Of the heat in those grains, tunnelling aside, half is carried below 69 cm⁻¹ and nine tenths below 261, and the lowest three branches carry 74%. With the bulk crystal's tunnelling, the conductivity within such a grain is 2.30 W/(m K) along a, 2.07 along b and 1.99 along c. Tunnelling isn't calculated again for the mean values without four-phonon scattering, with one isotope of each element and in grains, but is held at 0.74 W/(m K).", "By the fitted force constants, the lowest optical mode at Γ is 103 cm⁻¹, with 97% of its kinetic energy on Cd (75% on Cd2 and 22% on Cd1); and the lowest mode of the waves that double the cell, at q = (1/2, 0, 1/2), is 78 cm⁻¹, moving the atoms mostly along b, with 88% of its kinetic energy on Cd (70% on Cd1 and 18% on Cd2) and 10% on O.", "At 600 K its phonons are strongly damped. Heat then also shifts their frequencies, which is left out, and can change the value by a third or more.", "A separate calculation of its harmonic spectrum, by frozen waves, found no imaginary mode at its own wavevectors."]}, "run_times": {"this_property": ["Drawing of randomly displaced supercells: 2 s on 4 vCPUs (Intel Xeon).", "r²SCAN single point, 88 runs: from 10 s (48 atoms, 12 k-points) to 88 s (80 atoms, 3×3×3 k-mesh) on 16 vCPUs (AMD EPYC), summing to 30 min.", "r²SCAN single point, 2 runs (48 atoms, 9 k-points): 23 to 25 s each on 4 vCPUs (AMD EPYC).", "r²SCAN DFPT permittivity and Born charges with their ground state (16 atoms, 5×5×5 k-mesh, 7×7×7 k-mesh for the density and further k-points of its own for the field's response): 1.7 min on 16 vCPUs (AMD EPYC).", "phono3py and FourPhonon, phonon Boltzmann transport with three-phonon scattering and randomly sampled four-phonon processes, after a fit of force constants to given forces (16 atoms, 490 three-phonon q-points): 5.0 min on 16 vCPUs (AMD EPYC).", "Together these used 10 vCPU-hours."]}}